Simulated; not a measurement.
{"material": "amorphous Ba₂P₂O₇ on 4H-SiC", "family": "amorphous insulators on GaN and silicon carbide", "design": {"channel": "4H-SiC", "host": "P", "guest": "Ba", "share": 0.5, "nitrogen": 0}, "what": "one periodic stack of amorphous Ba₂P₂O₇ and 4H-SiC(0001), with two interfaces", "formula": "Ba18C120H24O75P18Si120", "method": "Quenched from the melt with the learned potential PET-MAD, and partly relaxed in r²SCAN with the channel's inner planes held. The barriers use this stack's line-up, HSE06 edges for the channel, and dielectric-dependent PBE0 edges for the vibrating glass. The channel is two mirrored halves, whose backs are capped with hydrogen and face each other across a gap.", "check_against_measurements": {"summary": "Barriers for holes were compared with 18 photoemission values from three groups, mostly of simple oxides on GaN. A change of insulator within one group's values was 0.63 eV off, against 1.03 eV for predicting no change, but among the metal oxides alone it was hardly better than predicting no change. Barriers for electrons failed the same check (1.6 eV off, no better than no change), and oxynitrides, the interface's own dipole and the other properties are unchecked.", "properties": {"barrier for holes": {"bar": "missed, with an error in a change of 0.63 eV, where 0.5 was allowed and predicting no change gives 1.03", "least_change_taken_as_resolved": "0.65 eV"}}, "failed": {"barrier for electrons": "an error in a change of 1.63 eV, against a bar of 0.50 and 1.60 for predicting no change"}}, "known_limit": "Against 12 measured cases on GaN and SiC, ten of this method's conduction edges were within about 0.8 eV, as often high as low. MgO's was about 3 eV too low, and that of an oxide of Al and Ti 1.5 eV too high. So a change in the barrier for electrons between insulators was no better than predicting none.", "caveats": ["By our own rule, a cell is partly crystallised if its cations' strongest Bragg peak is over half a perfect crystal's. Glassy ones have 0.15 to 0.4 of it, and some lie between.", "The hybrid's gaps of these glasses can miss those of real films by about 2 eV either way. Silica's is 9.9 eV against a measured 8.9 (Afanas'ev and Stesmans, 2000), and MgO's barriers on GaN are 2.3 eV for holes and 0.1 for electrons, against a measured 1.2 and 2.8 (Supardan and colleagues, 2019)."], "quench_ps": 13.8, "partly_crystallised": false, "strongest_bragg_peak_of_the_cations": 0.243, "barriers_ev": {"electrons": 3.544, "holes": 1.136}, "r2scan_gap_at_one_k_point_ev": 1.208, "largest_force_left_ev_angstrom": 0.179, "structure_from_learned_potential": {"lattice_angstrom": [[9.228, 5.328, 0.0], [-9.228, 5.328, 0.0], [0.0, 0.0, 49.766]], "sites_fractional": [["Si", 0.9933, 0.4992, 0.55], ["Si", 0.1683, 0.8351, 0.5522], ["Si", 0.0026, 0.0027, 0.5488], ["Si", 0.1667, 0.3297, 0.5493], ["Si", 0.3298, 0.6633, 0.5508], ["Si", 0.3305, 0.1682, 0.5497], ["Si", 0.5009, 0.5034, 0.5535], ["Si", 0.6668, 0.8356, 0.5491], ["Si", 0.5037, 0.0001, 0.5499], ["Si", 0.6663, 0.3348, 0.5485], ["Si", 0.8309, 0.6622, 0.5494], ["Si", 0.8314, 0.1653, 0.5488], ["C", 0.1634, 0.6661, 0.539], ["C", 0.3354, 0.0012, 0.5393], ["C", 0.1666, 0.166, 0.5358], ["C", 0.3324, 0.4987, 0.5386], ["C", 0.4975, 0.8311, 0.5378], ["C", 0.4985, 0.3345, 0.5387], ["C", 0.6675, 0.6688, 0.5385], ["C", 0.8346, 0.0007, 0.5371], ["C", 0.6662, 0.1673, 0.5371], ["C", 0.8316, 0.4994, 0.5359], ["C", 0.9999, 0.8324, 0.5391], ["C", 0.9994, 0.334, 0.5389], ["Si", 0.1659, 0.6667, 0.5004], ["Si", 0.3337, 0.0001, 0.5003], ["Si", 0.167, 0.1668, 0.4989], ["Si", 0.3336, 0.4998, 0.5004], ["Si", 0.4991, 0.8325, 0.4998], ["Si", 0.4993, 0.3339, 0.5003], ["Si", 0.6665, 0.6668, 0.5002], ["Si", 0.8337, 1.0, 0.4993], ["Si", 0.6663, 0.1667, 0.4994], ["Si", 0.8331, 0.5001, 0.4989], ["Si", 0.0001, 0.8329, 0.5002], ["Si", 1.0, 0.3337, 0.5], ["C", 0.1667, 0.5, 0.4875], ["C", 0.3333, 0.8333, 0.4875], ["C", 0.1667, 1.0, 0.4875], ["C", 0.3333, 0.3333, 0.4875], ["C", 0.5, 0.6667, 0.4875], ["C", 0.5, 0.1667, 0.4875], ["C", 0.6667, 0.5, 0.4875], ["C", 0.8333, 0.8333, 0.4875], ["C", 0.6667, 1.0, 0.4875], ["C", 0.8333, 0.3333, 0.4875], ["C", 0.0, 0.6667, 0.4875], ["C", 0.0, 0.1667, 0.4875], ["Si", 0.1667, 0.5, 0.4495], ["Si", 0.3333, 0.8333, 0.4495], ["Si", 0.1667, 1.0, 0.4495], ["Si", 0.3333, 0.3333, 0.4495], ["Si", 0.5, 0.6667, 0.4495], ["Si", 0.5, 0.1667, 0.4495], ["Si", 0.6667, 0.5, 0.4495], ["Si", 0.8333, 0.8333, 0.4495], ["Si", 0.6667, 1.0, 0.4495], ["Si", 0.8333, 0.3333, 0.4495], ["Si", 0.0, 0.6667, 0.4495], ["Si", 0.0, 0.1667, 0.4495], ["C", 0.1667, 0.6667, 0.4368], ["C", 0.3333, 0.0, 0.4368], ["C", 0.1667, 0.1667, 0.4368], ["C", 0.3333, 0.5, 0.4368], ["C", 0.5, 0.8333, 0.4368], ["C", 0.5, 0.3333, 0.4368], ["C", 0.6667, 0.6667, 0.4368], ["C", 0.8333, 0.0, 0.4368], ["C", 0.6667, 0.1667, 0.4368], ["C", 0.8333, 0.5, 0.4368], ["C", 0.0, 0.8333, 0.4368], ["C", 0.0, 0.3333, 0.4368], ["Si", 0.1667, 0.6667, 0.3989], ["Si", 0.3333, 0.0, 0.3989], ["Si", 0.1667, 0.1667, 0.3989], ["Si", 0.3333, 0.5, 0.3989], ["Si", 0.5, 0.8333, 0.3989], ["Si", 0.5, 0.3333, 0.3989], ["Si", 0.6667, 0.6667, 0.3989], ["Si", 0.8333, 0.0, 0.3989], ["Si", 0.6667, 0.1667, 0.3989], ["Si", 0.8333, 0.5, 0.3989], ["Si", 0.0, 0.8333, 0.3989], ["Si", 0.0, 0.3333, 0.3989], ["C", 1.0, 0.5, 0.3863], ["C", 0.1667, 0.8333, 0.3863], ["C", 0.0, 0.0, 0.3863], ["C", 0.1667, 0.3333, 0.3863], ["C", 0.3333, 0.6667, 0.3863], ["C", 0.3333, 0.1667, 0.3863], ["C", 0.5, 0.5, 0.3863], ["C", 0.6667, 0.8333, 0.3863], ["C", 0.5, 1.0, 0.3863], ["C", 0.6667, 0.3333, 0.3863], ["C", 0.8333, 0.6667, 0.3863], ["C", 0.8333, 0.1667, 0.3863], ["Si", 1.0, 0.5, 0.3483], ["Si", 0.1667, 0.8333, 0.3483], ["Si", 0.0, 0.0, 0.3483], ["Si", 0.1667, 0.3333, 0.3483], ["Si", 0.3333, 0.6667, 0.3483], ["Si", 0.3333, 0.1667, 0.3483], ["Si", 0.5, 0.5, 0.3483], ["Si", 0.6667, 0.8333, 0.3483], ["Si", 0.5, 1.0, 0.3483], ["Si", 0.6667, 0.3333, 0.3483], ["Si", 0.8333, 0.6667, 0.3483], ["Si", 0.8333, 0.1667, 0.3483], ["C", 0.1667, 0.6667, 0.3356], ["C", 0.3333, 0.0, 0.3356], ["C", 0.1667, 0.1667, 0.3356], ["C", 0.3333, 0.5, 0.3356], ["C", 0.5, 0.8333, 0.3356], ["C", 0.5, 0.3333, 0.3356], ["C", 0.6667, 0.6667, 0.3356], ["C", 0.8333, 0.0, 0.3356], ["C", 0.6667, 0.1667, 0.3356], ["C", 0.8333, 0.5, 0.3356], ["C", 0.0, 0.8333, 0.3356], ["C", 0.0, 0.3333, 0.3356], ["H", 0.1667, 0.6667, 0.3141], ["H", 0.3333, 0.0, 0.3141], ["H", 0.1667, 0.1667, 0.3141], ["H", 0.3333, 0.5, 0.3141], ["H", 0.5, 0.8333, 0.3141], ["H", 0.5, 0.3333, 0.3141], ["H", 0.6667, 0.6667, 0.3141], ["H", 0.8333, 0.0, 0.3141], ["H", 0.6667, 0.1667, 0.3141], ["H", 0.8333, 0.5, 0.3141], ["H", 0.0, 0.8333, 0.3141], ["H", 0.0, 0.3333, 0.3141], ["Si", 0.0001, 0.4998, 0.0076], ["Si", 0.1609, 0.8294, 0.9984], ["Si", 0.0017, 0.0032, 0.0021], ["Si", 0.167, 0.3425, 0.9968], ["Si", 0.3396, 0.6685, 0.9997], ["Si", 0.3331, 0.1688, 0.9956], ["Si", 0.5005, 0.504, 0.9988], ["Si", 0.6735, 0.8352, 0.0023], ["Si", 0.4951, 0.9964, 0.9993], ["Si", 0.6628, 0.3324, 0.9968], ["Si", 0.8337, 0.6726, 0.0011], ["Si", 0.8302, 0.1664, 0.9971], ["C", 0.1703, 0.6671, 0.0123], ["C", 0.3295, 0.9983, 0.0109], ["C", 0.1682, 0.1728, 0.0105], ["C", 0.3329, 0.5021, 0.0121], ["C", 0.5034, 0.8344, 0.0121], ["C", 0.4991, 0.3341, 0.0111], ["C", 0.6681, 0.6675, 0.0139], ["C", 0.8354, 0.005, 0.0133], ["C", 0.6634, 0.1655, 0.0107], ["C", 0.8326, 0.5027, 0.0111], ["C", 0.0004, 0.835, 0.0134], ["C", 0.9966, 0.3312, 0.0123], ["Si", 0.1683, 0.6673, 0.0511], ["Si", 0.3328, 0.0008, 0.0495], ["Si", 0.1682, 0.1687, 0.0496], ["Si", 0.3332, 0.4999, 0.0501], ["Si", 0.5007, 0.8335, 0.0506], ["Si", 0.4991, 0.3324, 0.0493], ["Si", 0.6668, 0.6666, 0.0512], ["Si", 0.8337, 0.0014, 0.0509], ["Si", 0.6652, 0.166, 0.0495], ["Si", 0.8318, 0.5001, 0.0509], ["Si", 0.0004, 0.8341, 0.051], ["Si", 0.9995, 0.3318, 0.0508], ["C", 0.1667, 0.5, 0.0631], ["C", 0.3333, 0.8333, 0.0631], ["C", 0.1667, 1.0, 0.0631], ["C", 0.3333, 0.3333, 0.0631], ["C", 0.5, 0.6667, 0.0631], ["C", 0.5, 0.1667, 0.0631], ["C", 0.6667, 0.5, 0.0631], ["C", 0.8333, 0.8333, 0.0631], ["C", 0.6667, 1.0, 0.0631], ["C", 0.8333, 0.3333, 0.0631], ["C", 0.0, 0.6667, 0.0631], ["C", 0.0, 0.1667, 0.0631], ["Si", 0.1667, 0.5, 0.1012], ["Si", 0.3333, 0.8333, 0.1012], ["Si", 0.1667, 1.0, 0.1012], ["Si", 0.3333, 0.3333, 0.1012], ["Si", 0.5, 0.6667, 0.1012], ["Si", 0.5, 0.1667, 0.1012], ["Si", 0.6667, 0.5, 0.1012], ["Si", 0.8333, 0.8333, 0.1012], ["Si", 0.6667, 1.0, 0.1012], ["Si", 0.8333, 0.3333, 0.1012], ["Si", 0.0, 0.6667, 0.1012], ["Si", 0.0, 0.1667, 0.1012], ["C", 0.1667, 0.6667, 0.1139], ["C", 0.3333, 0.0, 0.1139], ["C", 0.1667, 0.1667, 0.1139], ["C", 0.3333, 0.5, 0.1139], ["C", 0.5, 0.8333, 0.1139], ["C", 0.5, 0.3333, 0.1139], ["C", 0.6667, 0.6667, 0.1139], ["C", 0.8333, 0.0, 0.1139], ["C", 0.6667, 0.1667, 0.1139], ["C", 0.8333, 0.5, 0.1139], ["C", 0.0, 0.8333, 0.1139], ["C", 0.0, 0.3333, 0.1139], ["Si", 0.1667, 0.6667, 0.1518], ["Si", 0.3333, 0.0, 0.1518], ["Si", 0.1667, 0.1667, 0.1518], ["Si", 0.3333, 0.5, 0.1518], ["Si", 0.5, 0.8333, 0.1518], ["Si", 0.5, 0.3333, 0.1518], ["Si", 0.6667, 0.6667, 0.1518], ["Si", 0.8333, 0.0, 0.1518], ["Si", 0.6667, 0.1667, 0.1518], ["Si", 0.8333, 0.5, 0.1518], ["Si", 0.0, 0.8333, 0.1518], ["Si", 0.0, 0.3333, 0.1518], ["C", 1.0, 0.5, 0.1643], ["C", 0.1667, 0.8333, 0.1643], ["C", 0.0, 0.0, 0.1643], ["C", 0.1667, 0.3333, 0.1643], ["C", 0.3333, 0.6667, 0.1643], ["C", 0.3333, 0.1667, 0.1643], ["C", 0.5, 0.5, 0.1643], ["C", 0.6667, 0.8333, 0.1643], ["C", 0.5, 1.0, 0.1643], ["C", 0.6667, 0.3333, 0.1643], ["C", 0.8333, 0.6667, 0.1643], ["C", 0.8333, 0.1667, 0.1643], ["Si", 1.0, 0.5, 0.2024], ["Si", 0.1667, 0.8333, 0.2024], ["Si", 0.0, 0.0, 0.2024], ["Si", 0.1667, 0.3333, 0.2024], ["Si", 0.3333, 0.6667, 0.2024], ["Si", 0.3333, 0.1667, 0.2024], ["Si", 0.5, 0.5, 0.2024], ["Si", 0.6667, 0.8333, 0.2024], ["Si", 0.5, 1.0, 0.2024], ["Si", 0.6667, 0.3333, 0.2024], ["Si", 0.8333, 0.6667, 0.2024], ["Si", 0.8333, 0.1667, 0.2024], ["C", 0.1667, 0.6667, 0.215], ["C", 0.3333, 0.0, 0.215], ["C", 0.1667, 0.1667, 0.215], ["C", 0.3333, 0.5, 0.215], ["C", 0.5, 0.8333, 0.215], ["C", 0.5, 0.3333, 0.215], ["C", 0.6667, 0.6667, 0.215], ["C", 0.8333, 0.0, 0.215], ["C", 0.6667, 0.1667, 0.215], ["C", 0.8333, 0.5, 0.215], ["C", 0.0, 0.8333, 0.215], ["C", 0.0, 0.3333, 0.215], ["H", 0.1667, 0.6667, 0.2366], ["H", 0.3333, 0.0, 0.2366], ["H", 0.1667, 0.1667, 0.2366], ["H", 0.3333, 0.5, 0.2366], ["H", 0.5, 0.8333, 0.2366], ["H", 0.5, 0.3333, 0.2366], ["H", 0.6667, 0.6667, 0.2366], ["H", 0.8333, 0.0, 0.2366], ["H", 0.6667, 0.1667, 0.2366], ["H", 0.8333, 0.5, 0.2366], ["H", 0.0, 0.8333, 0.2366], ["H", 0.0, 0.3333, 0.2366], ["O", 0.3273, 0.1632, 0.9634], ["O", 0.3141, 0.8148, 0.9263], ["O", 0.8287, 0.0785, 0.8192], ["Ba", 0.9122, 0.7558, 0.7583], ["P", 0.2931, 0.6434, 0.6148], ["P", 0.819, 0.4892, 0.5958], ["O", 0.9731, 0.6221, 0.7161], ["O", 0.9911, 0.9786, 0.7227], ["Ba", 0.3369, 0.4664, 0.7299], ["Ba", 0.3771, 0.6933, 0.7992], ["P", 0.6757, 0.0068, 0.5957], ["O", 0.6547, 0.6432, 0.721], ["O", 0.3519, 0.6924, 0.9658], ["O", 0.0662, 0.217, 0.7481], ["O", 0.5129, 0.5199, 0.5848], ["O", 0.8167, 0.1289, 0.8932], ["O", 0.7278, 0.2939, 0.7881], ["O", 0.1653, 0.6783, 0.6184], ["O", 0.7783, 0.721, 0.6757], ["P", 0.7797, 0.031, 0.6878], ["Ba", 0.0251, 0.1928, 0.9262], ["O", 0.1993, 0.4052, 0.843], ["O", 0.9757, 0.4559, 0.6819], ["Ba", 0.9062, 0.295, 0.8537], ["Ba", 0.7338, 0.0892, 0.7648], ["Ba", 0.0815, 0.9347, 0.6755], ["O", 0.8094, 0.1423, 0.5819], ["O", 0.7062, 0.8413, 0.969], ["O", 0.2074, 0.6013, 0.7081], ["O", 0.8346, 0.1657, 0.965], ["O", 0.5567, 0.8493, 0.9305], ["O", 0.6251, 0.2054, 0.7287], ["P", 0.8525, 0.566, 0.8904], ["P", 0.8387, 0.8408, 0.9567], ["Ba", 0.2236, 0.2298, 0.8003], ["O", 0.0257, 0.0265, 0.582], ["O", 0.9325, 0.9444, 0.7954], ["O", 0.6927, 0.0087, 0.6245], ["P", 0.161, 0.1626, 0.5955], ["O", 0.156, 0.3673, 0.9654], ["Ba", 0.6349, 0.5415, 0.8412], ["O", 0.9808, 0.9762, 0.9682], ["O", 0.834, 0.6995, 0.9669], ["O", 0.1831, 0.8518, 0.5844], ["O", 0.3921, 0.1134, 0.7561], ["O", 0.1807, 0.4583, 0.8918], ["O", 0.4413, 0.9005, 0.7549], ["P", 0.0749, 0.6032, 0.6966], ["O", 0.1535, 0.1599, 0.6247], ["O", 0.3034, 0.1747, 0.8467], ["O", 0.8554, 0.8623, 0.9271], ["P", 0.323, 0.9358, 0.7477], ["O", 0.8717, 0.1257, 0.713], ["O", 0.7299, 0.6051, 0.8916], ["O", 0.6647, 0.8516, 0.793], ["O", 0.3639, 0.3812, 0.8786], ["O", 0.1563, 0.2949, 0.582], ["P", 0.4277, 0.8279, 0.9461], ["O", 0.1502, 0.1287, 0.8888], ["Ba", 0.6605, 0.1632, 0.9263], ["O", 0.6806, 0.8725, 0.7003], ["O", 0.6743, 0.342, 0.9648], ["O", 0.3236, 0.6654, 0.5831], ["P", 0.3008, 0.2031, 0.876], ["P", 0.658, 0.7093, 0.6942], ["Ba", 0.6938, 0.8534, 0.8856], ["O", 0.2971, 0.9367, 0.7177], ["O", 0.7558, 0.5438, 0.7926], ["O", 0.8543, 0.5162, 0.8613], ["P", 0.1615, 0.8281, 0.617], ["P", 0.6529, 0.3824, 0.7888], ["O", 0.6743, 0.8682, 0.5823], ["O", 0.1298, 0.7231, 0.6749], ["O", 0.0142, 0.8015, 0.6235], ["O", 0.8133, 0.4353, 0.9095], ["Ba", 0.1789, 0.9551, 0.9252], ["O", 0.5083, 0.5324, 0.9676], ["O", 0.3262, 0.4806, 0.7789], ["O", 0.4784, 0.9662, 0.9654], ["O", 0.5221, 0.3256, 0.807], ["O", 0.4161, 0.6219, 0.8634], ["O", 0.2344, 0.4891, 0.6221], ["O", 0.2877, 0.9438, 0.6317], ["O", 0.7675, 0.8272, 0.8367], ["Ba", 0.0445, 0.3064, 0.6543], ["O", 0.1313, 0.2199, 0.6987], ["O", 0.9576, 0.4907, 0.5832], ["O", 0.8798, 0.025, 0.6672], ["O", 0.5861, 0.375, 0.7582], ["Ba", 0.6442, 0.6837, 0.6274], ["O", 0.1908, 0.8598, 0.7653], ["P", 0.2839, 0.4734, 0.869], ["Ba", 0.0781, 0.5625, 0.9355], ["Ba", 0.5364, 0.4168, 0.9296], ["O", 0.7997, 0.4822, 0.6249], ["O", 0.4065, 0.1831, 0.8941], ["Ba", 0.409, 0.8502, 0.6794], ["O", 0.5384, 0.0045, 0.583], ["O", 0.2989, 0.1663, 0.5828], ["O", 0.1339, 0.7952, 0.9671], ["O", 0.6853, 0.0895, 0.6789], ["O", 0.4506, 0.2891, 0.716], ["O", 0.4307, 0.7522, 0.6281], ["O", 0.8247, 0.6284, 0.5824], ["Ba", 0.7318, 0.4271, 0.6924], ["P", 0.5115, 0.2398, 0.7384], ["O", 0.6889, 0.3534, 0.5816], ["P", 0.0292, 0.136, 0.7219], ["P", 0.8012, 0.9251, 0.8118], ["O", 0.5147, 0.6378, 0.6788], ["O", 1.0, 0.6915, 0.8995]]}, "structure_after_r2scan": {"lattice_angstrom": [[9.228, 5.328, 0.0], [-9.228, 5.328, 0.0], [0.0, 0.0, 49.766]], "sites_fractional": [["Si", 0.9942, 0.4989, 0.5505], ["Si", 0.169, 0.8343, 0.5526], ["Si", 0.0031, 0.002, 0.5493], ["Si", 0.1676, 0.3294, 0.5497], ["Si", 0.3308, 0.6623, 0.5514], ["Si", 0.3314, 0.1675, 0.5499], ["Si", 0.502, 0.5033, 0.5541], ["Si", 0.6671, 0.8347, 0.5496], ["Si", 0.5037, 0.9991, 0.5505], ["Si", 0.6666, 0.3341, 0.549], ["Si", 0.8316, 0.662, 0.5497], ["Si", 0.8314, 0.1642, 0.5496], ["C", 0.1645, 0.6656, 0.5394], ["C", 0.3358, 0.0004, 0.5394], ["C", 0.1669, 0.1654, 0.536], ["C", 0.333, 0.4982, 0.5388], ["C", 0.4977, 0.8303, 0.5381], ["C", 0.4992, 0.3339, 0.5389], ["C", 0.6682, 0.6685, 0.5387], ["C", 0.8351, 0.0002, 0.5374], ["C", 0.6665, 0.1667, 0.5375], ["C", 0.8322, 0.4989, 0.5362], ["C", 0.0006, 0.832, 0.5393], ["C", 0.9997, 0.3332, 0.5394], ["Si", 0.166, 0.6664, 0.5007], ["Si", 0.334, 0.0, 0.5005], ["Si", 0.167, 0.1667, 0.4991], ["Si", 0.3337, 0.4995, 0.5007], ["Si", 0.4991, 0.8323, 0.5001], ["Si", 0.4995, 0.3337, 0.5005], ["Si", 0.6666, 0.6668, 0.5004], ["Si", 0.8338, 0.9999, 0.4997], ["Si", 0.6663, 0.1666, 0.4997], ["Si", 0.8332, 0.5, 0.4992], ["Si", 0.0001, 0.8329, 0.5004], ["Si", 0.9999, 0.3335, 0.5003], ["C", 0.1667, 0.5, 0.4875], ["C", 0.3333, 0.8333, 0.4875], ["C", 0.1667, 1.0, 0.4875], ["C", 0.3333, 0.3333, 0.4875], ["C", 0.5, 0.6667, 0.4875], ["C", 0.5, 0.1667, 0.4875], ["C", 0.6667, 0.5, 0.4875], ["C", 0.8333, 0.8333, 0.4875], ["C", 0.6667, 1.0, 0.4875], ["C", 0.8333, 0.3333, 0.4875], ["C", 0.0, 0.6667, 0.4875], ["C", 0.0, 0.1667, 0.4875], ["Si", 0.1667, 0.5, 0.4495], ["Si", 0.3333, 0.8333, 0.4495], ["Si", 0.1667, 1.0, 0.4495], ["Si", 0.3333, 0.3333, 0.4495], ["Si", 0.5, 0.6667, 0.4495], ["Si", 0.5, 0.1667, 0.4495], ["Si", 0.6667, 0.5, 0.4495], ["Si", 0.8333, 0.8333, 0.4495], ["Si", 0.6667, 1.0, 0.4495], ["Si", 0.8333, 0.3333, 0.4495], ["Si", 0.0, 0.6667, 0.4495], ["Si", 0.0, 0.1667, 0.4495], ["C", 0.1667, 0.6667, 0.4368], ["C", 0.3333, 0.0, 0.4368], ["C", 0.1667, 0.1667, 0.4368], ["C", 0.3333, 0.5, 0.4368], ["C", 0.5, 0.8333, 0.4368], ["C", 0.5, 0.3333, 0.4368], ["C", 0.6667, 0.6667, 0.4368], ["C", 0.8333, 0.0, 0.4368], ["C", 0.6667, 0.1667, 0.4368], ["C", 0.8333, 0.5, 0.4368], ["C", 0.0, 0.8333, 0.4368], ["C", 0.0, 0.3333, 0.4368], ["Si", 0.1667, 0.6667, 0.3989], ["Si", 0.3333, 0.0, 0.3989], ["Si", 0.1667, 0.1667, 0.3989], ["Si", 0.3333, 0.5, 0.3989], ["Si", 0.5, 0.8333, 0.3989], ["Si", 0.5, 0.3333, 0.3989], ["Si", 0.6667, 0.6667, 0.3989], ["Si", 0.8333, 0.0, 0.3989], ["Si", 0.6667, 0.1667, 0.3989], ["Si", 0.8333, 0.5, 0.3989], ["Si", 0.0, 0.8333, 0.3989], ["Si", 0.0, 0.3333, 0.3989], ["C", 1.0, 0.5, 0.3863], ["C", 0.1667, 0.8333, 0.3863], ["C", 0.0, 0.0, 0.3863], ["C", 0.1667, 0.3333, 0.3863], ["C", 0.3333, 0.6667, 0.3863], ["C", 0.3333, 0.1667, 0.3863], ["C", 0.5, 0.5, 0.3863], ["C", 0.6667, 0.8333, 0.3863], ["C", 0.5, 1.0, 0.3863], ["C", 0.6667, 0.3333, 0.3863], ["C", 0.8333, 0.6667, 0.3863], ["C", 0.8333, 0.1667, 0.3863], ["Si", 1.0, 0.5, 0.3483], ["Si", 0.1667, 0.8333, 0.3483], ["Si", 0.0, 0.0, 0.3483], ["Si", 0.1667, 0.3333, 0.3483], ["Si", 0.3333, 0.6667, 0.3483], ["Si", 0.3333, 0.1667, 0.3483], ["Si", 0.5, 0.5, 0.3483], ["Si", 0.6667, 0.8333, 0.3483], ["Si", 0.5, 1.0, 0.3483], ["Si", 0.6667, 0.3333, 0.3483], ["Si", 0.8333, 0.6667, 0.3483], ["Si", 0.8333, 0.1667, 0.3483], ["C", 0.1667, 0.6667, 0.3356], ["C", 0.3333, 0.0, 0.3356], ["C", 0.1667, 0.1667, 0.3356], ["C", 0.3333, 0.5, 0.3356], ["C", 0.5, 0.8333, 0.3356], ["C", 0.5, 0.3333, 0.3356], ["C", 0.6667, 0.6667, 0.3356], ["C", 0.8333, 0.0, 0.3356], ["C", 0.6667, 0.1667, 0.3356], ["C", 0.8333, 0.5, 0.3356], ["C", 0.0, 0.8333, 0.3356], ["C", 0.0, 0.3333, 0.3356], ["H", 0.1667, 0.6667, 0.3141], ["H", 0.3333, 0.0, 0.3141], ["H", 0.1667, 0.1667, 0.3141], ["H", 0.3333, 0.5, 0.3141], ["H", 0.5, 0.8333, 0.3141], ["H", 0.5, 0.3333, 0.3141], ["H", 0.6667, 0.6667, 0.3141], ["H", 0.8333, 0.0, 0.3141], ["H", 0.6667, 0.1667, 0.3141], ["H", 0.8333, 0.5, 0.3141], ["H", 0.0, 0.8333, 0.3141], ["H", 0.0, 0.3333, 0.3141], ["Si", 0.9995, 0.4989, 0.0073], ["Si", 0.1602, 0.828, 0.9988], ["Si", 0.0006, 0.002, 0.0024], ["Si", 0.1658, 0.3414, 0.9975], ["Si", 0.3386, 0.6671, 0.0], ["Si", 0.3318, 0.1672, 0.9962], ["Si", 0.4993, 0.5023, 0.9992], ["Si", 0.6724, 0.8339, 0.0026], ["Si", 0.495, 0.9958, 0.9998], ["Si", 0.6616, 0.3311, 0.9972], ["Si", 0.8329, 0.6714, 0.0014], ["Si", 0.8291, 0.1657, 0.9977], ["C", 0.1696, 0.666, 0.0126], ["C", 0.3293, 0.9973, 0.0112], ["C", 0.1669, 0.1714, 0.0109], ["C", 0.3323, 0.501, 0.0125], ["C", 0.5028, 0.8335, 0.0125], ["C", 0.4981, 0.3329, 0.0114], ["C", 0.6671, 0.6662, 0.0141], ["C", 0.8346, 0.0039, 0.0135], ["C", 0.6625, 0.1646, 0.0112], ["C", 0.832, 0.5017, 0.0114], ["C", 0.9999, 0.8343, 0.0137], ["C", 0.9955, 0.3306, 0.0127], ["Si", 0.1681, 0.6668, 0.0511], ["Si", 0.3326, 0.0005, 0.0495], ["Si", 0.1678, 0.1684, 0.0495], ["Si", 0.3331, 0.4997, 0.0501], ["Si", 0.5007, 0.8332, 0.0506], ["Si", 0.4989, 0.3322, 0.0493], ["Si", 0.6666, 0.6663, 0.0511], ["Si", 0.8335, 0.0012, 0.0509], ["Si", 0.6649, 0.1658, 0.0495], ["Si", 0.8319, 0.4999, 0.0509], ["Si", 0.0003, 0.834, 0.0509], ["Si", 0.9992, 0.3318, 0.0509], ["C", 0.1667, 0.5, 0.0631], ["C", 0.3333, 0.8333, 0.0631], ["C", 0.1667, 1.0, 0.0631], ["C", 0.3333, 0.3333, 0.0631], ["C", 0.5, 0.6667, 0.0631], ["C", 0.5, 0.1667, 0.0631], ["C", 0.6667, 0.5, 0.0631], ["C", 0.8333, 0.8333, 0.0631], ["C", 0.6667, 1.0, 0.0631], ["C", 0.8333, 0.3333, 0.0631], ["C", 0.0, 0.6667, 0.0631], ["C", 0.0, 0.1667, 0.0631], ["Si", 0.1667, 0.5, 0.1012], ["Si", 0.3333, 0.8333, 0.1012], ["Si", 0.1667, 1.0, 0.1012], ["Si", 0.3333, 0.3333, 0.1012], ["Si", 0.5, 0.6667, 0.1012], ["Si", 0.5, 0.1667, 0.1012], ["Si", 0.6667, 0.5, 0.1012], ["Si", 0.8333, 0.8333, 0.1012], ["Si", 0.6667, 1.0, 0.1012], ["Si", 0.8333, 0.3333, 0.1012], ["Si", 0.0, 0.6667, 0.1012], ["Si", 0.0, 0.1667, 0.1012], ["C", 0.1667, 0.6667, 0.1139], ["C", 0.3333, 0.0, 0.1139], ["C", 0.1667, 0.1667, 0.1139], ["C", 0.3333, 0.5, 0.1139], ["C", 0.5, 0.8333, 0.1139], ["C", 0.5, 0.3333, 0.1139], ["C", 0.6667, 0.6667, 0.1139], ["C", 0.8333, 0.0, 0.1139], ["C", 0.6667, 0.1667, 0.1139], ["C", 0.8333, 0.5, 0.1139], ["C", 0.0, 0.8333, 0.1139], ["C", 0.0, 0.3333, 0.1139], ["Si", 0.1667, 0.6667, 0.1518], ["Si", 0.3333, 0.0, 0.1518], ["Si", 0.1667, 0.1667, 0.1518], ["Si", 0.3333, 0.5, 0.1518], ["Si", 0.5, 0.8333, 0.1518], ["Si", 0.5, 0.3333, 0.1518], ["Si", 0.6667, 0.6667, 0.1518], ["Si", 0.8333, 0.0, 0.1518], ["Si", 0.6667, 0.1667, 0.1518], ["Si", 0.8333, 0.5, 0.1518], ["Si", 0.0, 0.8333, 0.1518], ["Si", 0.0, 0.3333, 0.1518], ["C", 1.0, 0.5, 0.1643], ["C", 0.1667, 0.8333, 0.1643], ["C", 0.0, 0.0, 0.1643], ["C", 0.1667, 0.3333, 0.1643], ["C", 0.3333, 0.6667, 0.1643], ["C", 0.3333, 0.1667, 0.1643], ["C", 0.5, 0.5, 0.1643], ["C", 0.6667, 0.8333, 0.1643], ["C", 0.5, 1.0, 0.1643], ["C", 0.6667, 0.3333, 0.1643], ["C", 0.8333, 0.6667, 0.1643], ["C", 0.8333, 0.1667, 0.1643], ["Si", 1.0, 0.5, 0.2024], ["Si", 0.1667, 0.8333, 0.2024], ["Si", 0.0, 0.0, 0.2024], ["Si", 0.1667, 0.3333, 0.2024], ["Si", 0.3333, 0.6667, 0.2024], ["Si", 0.3333, 0.1667, 0.2024], ["Si", 0.5, 0.5, 0.2024], ["Si", 0.6667, 0.8333, 0.2024], ["Si", 0.5, 1.0, 0.2024], ["Si", 0.6667, 0.3333, 0.2024], ["Si", 0.8333, 0.6667, 0.2024], ["Si", 0.8333, 0.1667, 0.2024], ["C", 0.1667, 0.6667, 0.215], ["C", 0.3333, 0.0, 0.215], ["C", 0.1667, 0.1667, 0.215], ["C", 0.3333, 0.5, 0.215], ["C", 0.5, 0.8333, 0.215], ["C", 0.5, 0.3333, 0.215], ["C", 0.6667, 0.6667, 0.215], ["C", 0.8333, 0.0, 0.215], ["C", 0.6667, 0.1667, 0.215], ["C", 0.8333, 0.5, 0.215], ["C", 0.0, 0.8333, 0.215], ["C", 0.0, 0.3333, 0.215], ["H", 0.1667, 0.6667, 0.2366], ["H", 0.3333, 0.0, 0.2366], ["H", 0.1667, 0.1667, 0.2366], ["H", 0.3333, 0.5, 0.2366], ["H", 0.5, 0.8333, 0.2366], ["H", 0.5, 0.3333, 0.2366], ["H", 0.6667, 0.6667, 0.2366], ["H", 0.8333, 0.0, 0.2366], ["H", 0.6667, 0.1667, 0.2366], ["H", 0.8333, 0.5, 0.2366], ["H", 0.0, 0.8333, 0.2366], ["H", 0.0, 0.3333, 0.2366], ["O", 0.3246, 0.1602, 0.9641], ["O", 0.316, 0.8166, 0.927], ["O", 0.8913, 0.0933, 0.8181], ["Ba", 0.943, 0.7288, 0.7598], ["P", 0.2963, 0.6357, 0.6155], ["P", 0.8201, 0.4895, 0.596], ["O", 0.9942, 0.6017, 0.7156], ["O", 0.0143, 0.9542, 0.7274], ["Ba", 0.3672, 0.453, 0.7356], ["Ba", 0.3802, 0.7081, 0.7989], ["P", 0.6748, 0.0038, 0.5963], ["O", 0.6768, 0.6163, 0.7206], ["O", 0.3525, 0.6927, 0.9663], ["O", 0.0871, 0.1924, 0.7526], ["O", 0.5166, 0.5203, 0.5854], ["O", 0.8137, 0.1277, 0.8941], ["O", 0.7158, 0.2635, 0.792], ["O", 0.1741, 0.678, 0.6185], ["O", 0.8016, 0.7022, 0.6756], ["P", 0.8107, 0.0159, 0.6905], ["Ba", 0.0194, 0.1903, 0.9272], ["O", 0.1983, 0.3987, 0.846], ["O", 0.9839, 0.4296, 0.6812], ["Ba", 0.9073, 0.2895, 0.8538], ["Ba", 0.7606, 0.0849, 0.7655], ["Ba", 0.1007, 0.9026, 0.6798], ["O", 0.8084, 0.1399, 0.5828], ["O", 0.706, 0.8399, 0.9696], ["O", 0.2141, 0.5562, 0.7082], ["O", 0.8314, 0.1646, 0.9657], ["O", 0.5578, 0.8482, 0.9315], ["O", 0.6654, 0.2168, 0.7321], ["P", 0.8529, 0.5646, 0.8903], ["P", 0.8371, 0.8387, 0.9568], ["Ba", 0.2188, 0.2334, 0.805], ["O", 0.0271, 0.0258, 0.5826], ["O", 0.9111, 0.8996, 0.7933], ["O", 0.6877, 0.0019, 0.6253], ["P", 0.164, 0.1624, 0.5955], ["O", 0.1532, 0.3672, 0.9663], ["Ba", 0.646, 0.556, 0.8397], ["O", 0.9785, 0.9742, 0.9686], ["O", 0.833, 0.6985, 0.9674], ["O", 0.1833, 0.8497, 0.5849], ["O", 0.4182, 0.0855, 0.7554], ["O", 0.1909, 0.4566, 0.8948], ["O", 0.4749, 0.8811, 0.7495], ["P", 0.0902, 0.5732, 0.696], ["O", 0.162, 0.1594, 0.6248], ["O", 0.3006, 0.16, 0.8495], ["O", 0.8527, 0.8588, 0.9274], ["P", 0.3513, 0.9136, 0.7462], ["O", 0.9054, 0.1097, 0.7157], ["O", 0.7309, 0.6044, 0.8914], ["O", 0.6649, 0.8735, 0.8013], ["O", 0.371, 0.3787, 0.8796], ["O", 0.1586, 0.2945, 0.5824], ["P", 0.4287, 0.828, 0.9467], ["O", 0.1573, 0.1333, 0.892], ["Ba", 0.6532, 0.1625, 0.9259], ["O", 0.7223, 0.8565, 0.7035], ["O", 0.6721, 0.3404, 0.9655], ["O", 0.3272, 0.6599, 0.5838], ["P", 0.3055, 0.2004, 0.8782], ["P", 0.6852, 0.6929, 0.6947], ["Ba", 0.6894, 0.8497, 0.8864], ["O", 0.3057, 0.9111, 0.7173], ["O", 0.7639, 0.5216, 0.7935], ["O", 0.856, 0.5133, 0.8615], ["P", 0.1683, 0.8257, 0.6175], ["P", 0.651, 0.361, 0.7917], ["O", 0.6751, 0.8663, 0.5829], ["O", 0.1575, 0.696, 0.675], ["O", 0.0211, 0.795, 0.6253], ["O", 0.8128, 0.436, 0.9102], ["Ba", 0.1753, 0.9511, 0.9258], ["O", 0.5059, 0.5294, 0.9681], ["O", 0.3416, 0.4858, 0.7833], ["O", 0.4795, 0.9657, 0.9661], ["O", 0.5273, 0.321, 0.811], ["O", 0.4193, 0.6192, 0.8655], ["O", 0.2293, 0.4808, 0.6227], ["O", 0.2947, 0.9423, 0.6319], ["O", 0.7964, 0.8435, 0.8402], ["Ba", 0.1118, 0.307, 0.6627], ["O", 0.1681, 0.195, 0.7046], ["O", 0.9586, 0.4912, 0.5838], ["O", 0.9104, 0.0179, 0.669], ["O", 0.5741, 0.3467, 0.7618], ["Ba", 0.6694, 0.6907, 0.628], ["O", 0.2311, 0.8304, 0.7664], ["P", 0.2892, 0.47, 0.8711], ["Ba", 0.0839, 0.5598, 0.9341], ["Ba", 0.5428, 0.4227, 0.9296], ["O", 0.7997, 0.4848, 0.625], ["O", 0.4105, 0.1806, 0.8966], ["Ba", 0.4344, 0.8251, 0.6824], ["O", 0.5375, 0.0016, 0.5836], ["O", 0.3014, 0.1659, 0.5829], ["O", 0.1324, 0.7908, 0.9677], ["O", 0.7061, 0.0652, 0.6841], ["O", 0.4718, 0.2687, 0.7167], ["O", 0.4351, 0.7372, 0.6294], ["O", 0.8263, 0.6294, 0.5828], ["Ba", 0.7424, 0.4043, 0.6901], ["P", 0.5335, 0.2259, 0.7397], ["O", 0.6899, 0.3532, 0.5821], ["P", 0.0565, 0.1123, 0.7263], ["P", 0.8183, 0.9263, 0.8136], ["O", 0.5422, 0.6342, 0.6794], ["O", 0.0001, 0.6897, 0.8999]]}, "definitions": "The barrier for holes is the channel's valence edge less the insulator's, and that for electrons is the insulator's conduction edge less the channel's. By our own rule, the glass's valence edge passes over one filled level for every 20 anions, which in oxides usually puts it 0.2 to 0.7 eV under the highest, and with nitrogen can put it further. Its conduction edge passes over up to as many empty levels that are spread over fewer than ten atoms.", "run_times": ["r²SCAN and HSE06 on the channel's crystal (8 atoms): 8 s on 16 vCPUs (Intel Xeon).", "melt, quench and vibrations of the glass with PET-MAD, 6 runs (99 atoms): 2,011 to 3,198 s each on 4 vCPUs (AMD EPYC).", "r²SCAN relaxation of the glass in the DFT code, 6 runs (99 atoms): 375 to 637 s each on 16 vCPUs (AMD EPYC, Intel Xeon).", "levels of the glass in the DFT code, once with HSE06 and twice with dielectric-dependent PBE0, 6 runs (99 atoms): 224 to 666 s each on 16 vCPUs (AMD EPYC, Intel Xeon).", "melt and quench of the insulator on the channel with PET-MAD, 10 runs (279 atoms): 1,314 to 1,644 s each on 16 vCPUs (AMD EPYC).", "r²SCAN relaxation of the stack in the DFT code, 10 runs (375 atoms): 294 to 731 s each on 16 vCPUs (Intel Xeon)."]}